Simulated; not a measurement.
{"formula": "Ti6CCl12", "space_group": "P1", "property": "Bader charges", "method": {"name": "r²SCAN+U (U = 1.4 eV on Ti), with Bader's analysis of the density", "program": "our DFT code", "known_error": "In our tests on over 100 crystals, our DFT code's and VASP's mean charges of an element differed by 0.01 e in the median, and by about 0.3 e at most, in perchlorates, where our DFT code's match a calculation with all the electrons."}, "notes": ["Sites are numbered by element in the order of the structure's list, and are given only where an element's atoms differ by 0.05 e or more.", "A Bader charge is not an oxidation state: in a salt it's usually smaller, and in an alloy it also counts how the atoms share the space.", "Our own script averages the atoms' charges, and gives any maximum of the density on a bond between two like atoms of a non-metal or metalloid to those atoms.", "The remaining notes are on the crystal's structure and ground state.", "A non-collinear magnetic order, of which none was calculated, may be lower.", "In our tests on five chlorides and bromides, the gap in r²SCAN with a U was up to 1.5 eV too narrow.", "r²SCAN+U can choose the wrong magnetic order, or give one to a crystal that really has none.", "A U can give moments to a compound with one d electron that really has none, as it does the metal SrVO₃, and VO₂, whose ions really pair.", "With a U, an order of the d orbitals can distort a crystal far more than it really does."], "structure": {"cell": {"a": 7.845, "b": 7.861, "c": 7.866, "alpha": 107.14, "beta": 107.06, "gamma": 107.25}, "sites": [["Ti", "1a", 0, 0, 0], ["Ti", "1a", 0.0673, 0.6012, 0.2082], ["Ti", "1a", 0.14, 0.3405, 0.414], ["Ti", "1a", 0.3369, 0.4062, 0.1393], ["Ti", "1a", 0.7299, 0.1984, 0.0672], ["Ti", "1a", 0.9217, 0.2612, 0.7928], ["C", "1a", 0.0414, 0.2956, 0.1003], ["Cl", "1a", 0.1087, 0.9932, 0.3271], ["Cl", "1a", 0.1735, 0.6704, 0.5468], ["Cl", "1a", 0.2487, 0.3809, 0.7889], ["Cl", "1a", 0.3478, 0.0805, 0.0252], ["Cl", "1a", 0.4005, 0.7476, 0.2487], ["Cl", "1a", 0.4797, 0.4469, 0.4746], ["Cl", "1a", 0.5865, 0.1589, 0.735], ["Cl", "1a", 0.6637, 0.8583, 0.9595], ["Cl", "1a", 0.7222, 0.5221, 0.1793], ["Cl", "1a", 0.8088, 0.2251, 0.4105], ["Cl", "1a", 0.8878, 0.931, 0.6559], ["Cl", "1a", 0.9559, 0.6126, 0.8879]], "relaxed_in": "r²SCAN+U (U = 1.4 eV on Ti)", "starting_structure": "a guess, made by putting other elements into another crystal's structure, and relaxing or resizing it with learned potentials"}, "values": {"mean_charges_e": {"Ti": 1.73, "C": -2.15, "Cl": -0.69}, "charges_of_unlike_sites_e": {"Cl1": -0.72, "Cl2": -0.64, "Cl3": -0.72, "Cl4": -0.72, "Cl5": -0.66, "Cl6": -0.66, "Cl7": -0.64, "Cl8": -0.66, "Cl9": -0.72, "Cl10": -0.72, "Cl11": -0.66, "Cl12": -0.72}, "mean_basin_volumes_Å3": {"Ti": 9.9, "C": 15.1, "Cl": 27.3}}, "ground_state": {"method": "r²SCAN+U", "program": "our DFT code", "energy_above_hull_meV_per_atom": 96, "magnetic_order": "ferrimagnetic"}, "notes_on_the_results": {"notes": ["The remaining notes are on the crystal's structure and ground state.", "The crystal's relaxation began in space group R-3 with 19 atoms in the primitive cell, and didn't keep that symmetry.", "Against the structure on which the magnetic orders were first compared, the lowest one's relaxation shifts atoms by up to 0.11 Å."]}, "run_times": {"this_property": ["Our DFT code, r²SCAN+U single point with Bader charges (19 atoms, 120 k-points, spin-polarised): 5.6 min on 16 vCPUs (Intel Xeon)."]}}